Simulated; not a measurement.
{"formula": "Fe2VAl", "space_group": "P4/mmm", "property": "orbital make-up of the electronic states", "method": {"name": "r²SCAN, with Löwdin's projections of the states", "program": "our DFT code", "known_error": "In our tests on 61 crystals, our DFT code and VASP agreed within 0.05 eV on a centre and 1 point on a share nine times in ten, but another choice of orbitals often changes a share by 10 to 60% of itself, and typically moves a centre by 0.1 eV, or by 0.3 for an early metal's d and 0.7 for a metal's p."}, "notes": ["Our DFT code projects the states on free atoms' orbitals, made orthogonal by Löwdin's method, and our own script averages over energy, so counts and shares are approximate.", "A shell's centre is the mean energy of the middle 80% of its filled states, over all its element's atoms, and its marks are the means around their 10% and 90% points. Its count includes its share of the bonds, so a formally empty shell has one too.", "Energies are from the Fermi level, and states are counted down to −12 eV, or −17 for V 3d and Al 3p. A shell may have gaps between its marks, so its centre is a mean and needn't be a level. Weight in a distant band can pull a mark far out, and the centre too.", "Densities of states are of both spins, and are converged to about 5%, except beside narrow peaks and in dips. Those at the Fermi level are averaged over about 0.1 eV, so beside a steep edge they take in its tail.", "The rest of the states lies in shells that aren't named, such as most elements' outer s, or in no orbital, as between the atoms. Most metals' empty p shells aren't projected on, so their neighbours' counts and shares take in part of that weight.", "The remaining notes are on the crystal's structure and ground state.", "r²SCAN puts the magnetic metals Cr, Fe and Co too low in energy beside many of their compounds, so one that has been made can seem unstable, most of all where that element is among its competing phases."], "caution": "The crystal's structure or ground state is in some doubt; see the notes after the results.", "structure": {"cell": {"a": 2.838, "c": 5.663}, "sites": [["Fe", "2g", 0, 0, 0.2389], ["V", "1c", 0.5, 0.5, 0], ["Al", "1d", 0.5, 0.5, 0.5]], "relaxed_in": "r²SCAN", "starting_structure": "a calculated one from the Open Quantum Materials Database"}, "values": {"filled_shells": {"Fe 3d": {"electrons_per_atom": 7.0, "centre_eV": -2.33, "lower_mark_eV": -4.2, "upper_mark_eV": -1.1}, "V 3d": {"electrons_per_atom": 3.9, "centre_eV": -3.05, "lower_mark_eV": -4.6, "upper_mark_eV": -1.6}, "Al 3p": {"electrons_per_atom": 2.4, "centre_eV": -4.3, "lower_mark_eV": -7.8, "upper_mark_eV": -1.7}}, "states_at_the_fermi_level_per_eV_per_atom": 0.28, "mean_states_per_eV_per_atom_in_ranges_from_the_fermi_level": {"−1.5 to 0 eV": 0.81, "−0.3 to 0 eV": 0.1, "0 to 0.3 eV": 0.59, "0 to 1.5 eV": 1.32}, "shares_at_the_fermi_level_percent": {"Fe 3d": 51, "V 3d": 41, "Al 3p": 2, "the rest": 5}, "states_at_the_fermi_level_per_eV_per_atom_of_its_element": {"Fe 3d": 0.28, "V 3d": 0.45, "Al 3p": 0.026}}, "ground_state": {"method": "r²SCAN", "program": "our DFT code", "energy_above_hull_meV_per_atom": 64, "magnetic_order": "antiferromagnetic", "kind_of_order_is_decided_in_this_method": false}, "notes_on_the_results": {"notes": ["Within 1.5 eV of the Fermi level the density of states, per eV and atom and averaged over about 0.1 eV, is highest (2.15) at +0.65 eV. Within 1.5 eV of the Fermi level it is lowest (0.075) at −0.25 eV.", "The remaining notes are on the crystal's structure and ground state.", "The crystal lies 64 meV per atom above another structure of this formula, one from the Materials Project in space group Fm-3m.", "The magnetic order is undecided, since the lowest states are too close to rank with confidence. DFT often gives a metal weak moments that the real one lacks, so this one's may not be real."]}, "run_times": {"this_property": ["Our DFT code, r²SCAN single point with density of states (8 atoms, 9×9×9 k-mesh, 17×17×17 k-mesh for the density of states, spin-polarised): 45 s on 16 vCPUs (Intel Xeon)."]}}